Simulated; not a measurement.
{"formula": "SrLaGaO4", "space_group": "I4mm", "property": "point defect", "of": {"defect": "Y on Sr's site"}, "method": {"name": "HSE06 supercell at one k-point, with the atoms held where r²SCAN left them after a search in PBEsol, and corrected for its size", "program": "VASP 6.6.1, with our DFT code for the band gap and the permittivities, and pydefect 0.10.1 for the correction"}, "notes": ["Charges from +1 to −1 were calculated, in a supercell of 63 atoms whose images lie 10.3 Å apart. There, at one mean-value k-point, away from Γ, VASP relaxed ten defect structures with PBEsol, and then, with r²SCAN, the best at each charge that the defect held. A relaxation stops, often at its first step in the second functional, once it is predicted to gain under 4 meV more in the first or 8 meV in the second, and that gain is counted. One that runs out of steps may have up to 50 meV left. The size correction (after Kumagai and Oba) uses a static permittivity of 21 to 29 by axis.", "Only the nearest neighbours are listed, so longer bonds may be left out.", "The remaining notes are on the crystal's structure and ground state.", "The gap in r²SCAN is typically 20 to 30% too narrow, by our tests."], "caution": "Some of these results are doubtful; see the notes after them.", "structure": {"cell": {"a": 3.849, "c": 12.575}, "sites": [["Sr", "2a", 0, 0, 0], ["La", "2a", 0, 0, 0.2836], ["Ga", "2a", 0, 0, 0.6353], ["O", "2a", 0, 0, 0.4739], ["O", "2a", 0, 0, 0.8068], ["O", "4b", 0, 0.5, 0.147]], "relaxed_in": "r²SCAN", "starting_structure": "a calculated one from the Materials Project"}, "values": {"host_band_gap_eV": 4.79, "stable_charges": [1, 0], "further_charges_may_be_stable": true, "transition_levels": [{"charges": "+1/0", "above_valence_band_eV": 4.77, "below_conduction_band_eV": 0.01, "kind": "shallow donor"}]}, "ground_state": {"method": "r²SCAN", "program": "our DFT code", "energy_above_hull_meV_per_atom": 0, "magnetic_order": "none"}, "notes_on_the_results": {"notes": ["VASP then ran HSE06 on two of the defect's structures and on the perfect cell, with the atoms held. Those are the states that were stable in r²SCAN or might become so, and the hybrid hasn't tested any other charge. The valence-band top is the perfect cell's highest level, moved by r²SCAN's step from its k-point to the true top, and the gap of 4.8 eV is HSE06's by our DFT code.", "As the Fermi level rises through the gap, the defect's charge goes from +1 to 0. (+1/0) is shallow: no deeper state of its electron was found, and a hydrogen-like model with a calculated band mass of 0.68 free-electron masses binds it by roughly 0.013 eV. No negative state was found to be stable in the gap.", "Counting from the valence-band top, the study from r²SCAN's energies, in the same gap, has (+1/0) shallow, about 0.013 eV from the conduction-band bottom by a hydrogen-like model.", "At a charge of +1, it has 9 O at 2.21 to 2.61 Å, where Sr had 9 O at 2.43 to 2.74 Å.", "In HSE06 some of the charge is in a band at a charge of 0, so that state is left out.", "Much of the conduction-band bottom lies on La, whose 4f levels r²SCAN misplaces, so the defect's levels are less sure than usual. At a charge of −1 the extra electrons spread widely from each of the search's usual starting structures that settled in PBEsol, whose conduction band lies too low. So four distorted starting structures were relaxed again at a k-point where that band lies 0.27 eV higher. None gave a settled structure with those electrons localised in the gap. A DX centre isn't ruled out.", "These further numbers aren't settled. A state at a charge of 0 isn't counted, since some of the charge is in a band. If it is counted, then by HSE06's own states, at +1 and 0, (+1/0) lies 0.32 eV inside the conduction band. The energy of so spread an electron depends on the cell. At its one k-point, the perfect crystal's lowest empty level lies 0.61 eV above the conduction-band bottom, and the electron gains up to 0.16 eV by exchange with itself.", "A shallow level's depth isn't the hybrid's own, since the model takes its mass and permittivity from the study in r²SCAN. HSE06 often makes so wide a gap too narrow, by a few tenths of an eV or, in the widest, by over 2 eV, so levels may lie further from one edge or both than is given, and one just inside the true gap may be missed."], "on_the_method": {"known_error": "Twenty donors' levels were 0.13 eV from measured ones on average, but the eight deeper than 0.1 eV were 0.3 off and the worst 1.2."}}, "run_times": {"this_property": ["Our DFT code, r²SCAN single point (7 atoms, 100 k-points): 5 s on 4 vCPUs (Intel Xeon).", "Our DFT code, HSE06 single point with band energies (7 atoms, 75 k-points, bands at 4 k-points): 23 s on 16 vCPUs (Intel Xeon).", "Our DFT code, r²SCAN single point with band energies (7 atoms, 243 k-points, bands at 4 k-points): 5 s on 4 vCPUs (Intel Xeon).", "Our DFT code, r²SCAN DFPT Γ-point phonons, permittivity and Born charges with their ground state (7 atoms, 100 k-points, further k-points of its own for the field's response): 29 s on 4 vCPUs (AMD EPYC).", "pydefect, finite-size charge corrections, 12 runs: 2 to 3 s each on 4 vCPUs, summing to 30 s.", "Its runs, timed or not, include those on the perfect crystal, and the semilocal search for the defect's structures."]}}